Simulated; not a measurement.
{"material": "Ta(110) on HfO₂(−111) (baddeleyite structure)", "family": "metal films on oxides and halides", "design": {"metal": "Ta(110)", "substrate": "HfO2(-111)"}, "interface": "Ta(110) on HfO₂(−111) (baddeleyite structure)", "metal_structure": "bcc", "model": "A clean film on a clean face, at 0 K. It is strained to a common cell with at least six of its atoms to a layer, and never to a smaller one or a multiple of that, even where the two lattices match, so it usually meets the face at many different sites. The work of adhesion is the work to part them, or twice the metal's surface energy if that is less. The contact angle follows from it by the Young–Dupré equation.", "method": "r²SCAN+rVV10 with PAW at 450 eV, in the DFT code. The learned potential PET-MAD searched for the face's reconstruction and the film's placing, and DFT relaxed the lowest that it found, with the ceramic's lower half held and the film's outer layers rigid. There is no dipole correction. Each material's crystal and surface energy, and an insulator's band edges, were calculated once beforehand, and aren't among this design's timed runs.", "check_against_measurements": {"summary": "The work of adhesion was compared with published wetting, mostly read at second hand (Harding 1970, Ogino 1973, Li 1992, Gladkikh 2015, and others). Nearly all is of liquid drops, whose works were divided by 0.78, the median ratio of the liquids' measured tensions to the calculated surface energies. On 46 pairs, changes were 0.73 J/m² off, against 0.84 for predicting none, but changes of substrate alone were no better than predicting none, and Fe, Co and Ni on silica came out about 1 J/m² too low. So the least change is supported only for a change of metal. A single contact angle, fitted to all pairs, does better, at 0.60. Pairs that reacted in the laboratory were left out, though some are allowed here, such as Ti on MgO. The angle was not scored, and the height and the barrier are unchecked. Three pairs that were found later, on Y₂O₃ and BaTiO₃, were missed by 0.4 to 0.6 J/m², and leave those figures nearly as they are. Only 16 of the listed crystals were compared, so the rest are unchecked, as are films of Sb, Bi and compounds.", "properties": {"work of adhesion": {"bar": "missed, with an error in a change of 0.73 J/m² where at most 0.45 was allowed, and 73% of signs right where 80% were needed", "least_change_taken_as_resolved": "0.8 J/m²"}}, "failed": {"a work of adhesion's change between two substrates": "an error in a change of 0.68 J/m², against a bar of 0.45 and 0.60 for predicting no change"}}, "work_of_adhesion_J_per_m2": 2.06, "work_to_part_J_per_m2": 2.06, "work_to_part_before_sides_relax_J_per_m2": 3.23, "work_to_part_by_PET_MAD_J_per_m2": 1.61, "contact_angle_degrees": 106, "metal_surface_energy_J_per_m2": 2.86, "ceramic_surface_energy_mean_of_both_faces_J_per_m2": 1.49, "first_layer_above_highest_ceramic_atom_angstrom": 1.5, "first_layer_to_nearest_ceramic_atom": {"Ta–O": {"least_angstrom": 2.07, "mean_angstrom": 2.29}, "Ta–Hf": {"least_angstrom": 2.93, "mean_angstrom": 3.14}}, "area_angstrom2": 87.3, "film_principal_strains": [0.0482, -0.0139], "angle_as_laid_between_film_shortest_in_plane_bond_and_face_shortest_repeat_degrees": 12.1, "k_mesh": [4, 2, 1], "electron_barrier_with_HSE06_edges_eV": 1.75, "ceramic_HSE06_gap_on_its_mesh_eV": 5.71, "barrier_range_over_the_middle_atoms_eV": 0.92, "barrier_definition": "The bulk's HSE06 conduction edge, lined up on the electrostatic potential at the slab's middle atoms, less the slab's r²SCAN+rVV10 Fermi level. The range is the span of those atoms' line-ups. That span is between single sites of a thin, relaxed slab, and isn't the mean's error. In 101 test designs the innermost atoms alone moved the mean by at most about 0.25 eV.", "bulk_HSE06_and_r2SCAN_edges_seconds_on_16_CPUs": 60, "structure_relaxed_by_PET_MAD": {"cell_angstrom": [[-3.48, 6.513, 0.0], [-9.924, -6.513, 0.0], [0.0, 0.0, 28.322]], "elements": ["O", "O", "O", "O", "O", "O", "Hf", "Hf", "O", "O", "Hf", "Hf", "Hf", "Hf", "O", "O", "Hf", "Hf", "O", "O", "O", "O", "O", "O", "O", "O", "O", "O", "O", "O", "Hf", "Hf", "O", "O", "Hf", "Hf", "Hf", "Hf", "O", "O", "Hf", "Hf", "O", "O", "O", "O", "O", "O", "O", "O", "O", "O", "O", "O", "Hf", "Hf", "O", "O", "Hf", "Hf", "Hf", "Hf", "O", "O", "Hf", "Hf", "O", "O", "O", "O", "O", "O", "Ta", "Ta", "Ta", "Ta", "Ta", "Ta", "Ta", "Ta", "Ta", "Ta", "Ta", "Ta", "Ta", "Ta", "Ta", "Ta", "Ta", "Ta", "Ta", "Ta", "Ta", "Ta", "Ta", "Ta", "Ta", "Ta", "Ta", "Ta", "Ta", "Ta", "Ta", "Ta", "Ta", "Ta", "Ta", "Ta", "Ta", "Ta", "Ta", "Ta", "Ta", "Ta", "Ta", "Ta"], "positions_angstrom": [[-4.999, 1.59, 5.5], [-8.221, -4.924, 5.5], [-2.051, 2.442, 5.941], [-8.753, 2.442, 5.941], [-3.516, 5.781, 6.031], [-6.738, -0.733, 6.031], [-9.978, -5.011, 6.378], [-6.756, 1.502, 6.378], [-9.831, -2.896, 6.38], [-6.609, 3.618, 6.38], [-11.821, -2.125, 6.647], [-5.119, -2.125, 6.647], [-8.52, -1.416, 6.925], [-5.298, 5.097, 6.925], [-10.458, -0.54, 6.684], [-3.756, -0.54, 6.684], [-3.646, 1.513, 6.936], [-10.348, 1.513, 6.936], [-3.848, 3.661, 7.434], [-7.07, -2.853, 7.434], [-1.65, 0.548, 7.64], [-8.352, 0.548, 7.64], [-5.585, 1.445, 7.983], [-8.807, -5.068, 7.983], [-11.586, -2.422, 8.615], [-4.884, -2.422, 8.615], [-8.805, -1.725, 8.985], [-5.583, 4.788, 8.985], [-3.37, 1.727, 9.221], [-10.072, 1.727, 9.221], [-3.614, 3.913, 9.527], [-6.836, -2.6, 9.527], [-3.41, 5.942, 9.63], [-6.632, -0.571, 9.63], [-1.874, 0.314, 9.787], [-8.576, 0.314, 9.787], [-5.344, 0.984, 9.957], [-8.566, -5.53, 9.957], [-10.515, -4.637, 10.177], [-7.287, 1.852, 10.187], [-10.32, -2.622, 10.244], [-7.083, 3.886, 10.211], [-10.559, -0.426, 10.549], [-3.811, -0.455, 10.524], [-5.116, 2.976, 10.777], [-8.305, -3.476, 10.824], [-2.322, 3.872, 11.156], [-5.541, -2.738, 11.152], [-8.452, -0.089, 11.826], [-1.627, -0.21, 11.817], [-5.53, 0.523, 12.167], [-8.774, -5.691, 12.169], [-10.049, -2.35, 12.425], [-6.799, 4.095, 12.361], [-10.398, -0.184, 12.652], [-3.53, -0.239, 12.653], [-3.38, 1.808, 12.619], [-10.082, 1.827, 13.173], [-5.37, 2.58, 12.941], [-8.558, -3.733, 13.046], [-2.123, 3.343, 13.15], [-5.198, -3.156, 13.131], [-4.159, 4.079, 13.609], [-7.119, -2.205, 13.486], [-7.089, -0.184, 13.282], [-0.355, -0.121, 13.406], [-10.476, -4.507, 13.84], [-7.288, 1.873, 13.638], [-11.936, -1.118, 13.734], [-4.747, -1.31, 14.23], [-9.166, -0.23, 14.347], [-2.348, -0.109, 14.353], [-10.045, 4.464, 15.707], [-9.809, 1.522, 15.591], [-9.268, -1.522, 15.91], [-12.496, 1.913, 15.904], [-12.069, -1.011, 15.845], [-11.666, -3.813, 16.109], [-14.811, -0.322, 16.164], [-14.322, -3.159, 15.731], [-14.123, -6.155, 15.75], [-17.204, -2.55, 15.936], [-6.821, 1.153, 15.852], [-5.363, -0.838, 18.091], [-8.497, 2.683, 18.075], [-8.083, -0.274, 18.081], [-11.202, 3.277, 18.101], [-10.783, 0.318, 18.076], [-10.482, -2.648, 18.212], [-13.523, 0.903, 18.248], [-13.255, -2.095, 18.196], [-12.884, -5.056, 18.17], [-16.055, -1.514, 18.2], [-15.643, -4.407, 18.138], [-10.017, 4.449, 20.492], [-9.654, 1.489, 20.492], [-9.291, -1.472, 20.492], [-12.408, 2.081, 20.492], [-12.044, -0.88, 20.492], [-11.681, -3.84, 20.492], [-14.798, -0.288, 20.492], [-14.435, -3.248, 20.492], [-14.071, -6.209, 20.492], [-17.188, -2.656, 20.492], [-6.901, 0.897, 20.492], [-5.342, -0.88, 22.822], [-8.459, 2.673, 22.822], [-8.096, -0.288, 22.822], [-11.212, 3.265, 22.822], [-10.849, 0.305, 22.822], [-10.486, -2.656, 22.822], [-13.603, 0.897, 22.822], [-13.24, -2.064, 22.822], [-12.876, -5.024, 22.822], [-15.993, -1.472, 22.822], [-15.63, -4.432, 22.822]]}, "structure_relaxed_by_DFT": {"cell_angstrom": [[-3.48, 6.513, 0.0], [-9.924, -6.513, 0.0], [0.0, 0.0, 28.322]], "elements": ["O", "O", "O", "O", "O", "O", "Hf", "Hf", "O", "O", "Hf", "Hf", "Hf", "Hf", "O", "O", "Hf", "Hf", "O", "O", "O", "O", "O", "O", "O", "O", "O", "O", "O", "O", "Hf", "Hf", "O", "O", "Hf", "Hf", "Hf", "Hf", "O", "O", "Hf", "Hf", "O", "O", "O", "O", "O", "O", "O", "O", "O", "O", "O", "O", "Hf", "Hf", "O", "O", "Hf", "Hf", "Hf", "Hf", "O", "O", "Hf", "Hf", "O", "O", "O", "O", "O", "O", "Ta", "Ta", "Ta", "Ta", "Ta", "Ta", "Ta", "Ta", "Ta", "Ta", "Ta", "Ta", "Ta", "Ta", "Ta", "Ta", "Ta", "Ta", "Ta", "Ta", "Ta", "Ta", "Ta", "Ta", "Ta", "Ta", "Ta", "Ta", "Ta", "Ta", "Ta", "Ta", "Ta", "Ta", "Ta", "Ta", "Ta", "Ta", "Ta", "Ta", "Ta", "Ta", "Ta", "Ta"], "positions_angstrom": [[-4.999, 1.59, 5.5], [-8.221, -4.924, 5.5], [-2.051, 2.442, 5.941], [-8.753, 2.442, 5.941], [-3.516, 5.781, 6.031], [-6.738, -0.733, 6.031], [-9.978, -5.011, 6.378], [-6.756, 1.502, 6.378], [-9.831, -2.896, 6.38], [-6.609, 3.618, 6.38], [-11.821, -2.125, 6.647], [-5.119, -2.125, 6.647], [-8.52, -1.416, 6.925], [-5.298, 5.097, 6.925], [-10.458, -0.54, 6.684], [-3.756, -0.54, 6.684], [-3.646, 1.513, 6.936], [-10.348, 1.513, 6.936], [-3.848, 3.661, 7.434], [-7.07, -2.853, 7.434], [-1.65, 0.548, 7.64], [-8.352, 0.548, 7.64], [-5.585, 1.445, 7.983], [-8.807, -5.068, 7.983], [-11.586, -2.422, 8.615], [-4.884, -2.422, 8.615], [-8.805, -1.725, 8.985], [-5.583, 4.788, 8.985], [-3.37, 1.727, 9.221], [-10.072, 1.727, 9.221], [-3.614, 3.913, 9.527], [-6.836, -2.6, 9.527], [-3.41, 5.942, 9.63], [-6.632, -0.571, 9.63], [-1.874, 0.314, 9.787], [-8.576, 0.314, 9.787], [-5.344, 0.984, 9.957], [-8.566, -5.53, 9.957], [-10.537, -4.64, 10.156], [-7.304, 1.852, 10.199], [-10.317, -2.622, 10.262], [-7.08, 3.899, 10.212], [-10.58, -0.434, 10.524], [-3.817, -0.452, 10.5], [-5.122, 2.969, 10.74], [-8.332, -3.476, 10.748], [-2.331, 3.867, 11.124], [-5.526, -2.64, 11.109], [-8.456, -0.218, 11.779], [-1.636, -0.289, 11.786], [-5.55, 0.493, 12.149], [-8.838, -5.704, 12.111], [-10.06, -2.432, 12.414], [-6.8, 4.045, 12.331], [-10.415, -0.156, 12.648], [-3.533, -0.264, 12.671], [-3.358, 1.755, 12.518], [-10.062, 1.856, 12.658], [-5.366, 2.545, 12.927], [-8.52, -3.775, 13.03], [-2.113, 3.292, 13.124], [-5.209, -3.218, 13.052], [-4.135, 4.013, 13.536], [-7.094, -2.227, 13.411], [-7.121, -0.212, 13.258], [-0.352, -0.134, 13.356], [-10.493, -4.571, 13.891], [-7.311, 1.845, 13.627], [-11.949, -1.166, 13.64], [-4.68, -1.429, 14.26], [-9.156, -0.165, 14.314], [-2.307, -0.15, 14.339], [-10.006, 4.354, 15.695], [-9.708, 1.454, 15.756], [-9.195, -1.577, 15.837], [-12.354, 1.924, 15.859], [-11.984, -1.074, 15.744], [-11.57, -3.891, 16.001], [-14.702, -0.485, 16.117], [-14.258, -3.278, 15.695], [-14.047, -6.235, 15.747], [-17.152, -2.66, 15.876], [-6.724, 1.046, 15.875], [-5.292, -0.942, 18.04], [-8.401, 2.588, 18.058], [-8.017, -0.364, 18.056], [-11.13, 3.199, 18.067], [-10.739, 0.249, 18.052], [-10.402, -2.7, 18.133], [-13.468, 0.828, 18.159], [-13.162, -2.177, 18.11], [-12.804, -5.131, 18.096], [-15.959, -1.609, 18.148], [-15.534, -4.521, 18.085], [-9.94, 4.368, 20.374], [-9.577, 1.408, 20.374], [-9.214, -1.553, 20.374], [-12.33, 2.0, 20.374], [-11.967, -0.961, 20.374], [-11.604, -3.922, 20.374], [-14.721, -0.369, 20.374], [-14.357, -3.329, 20.374], [-13.994, -6.29, 20.374], [-17.111, -2.737, 20.374], [-6.823, 0.815, 20.374], [-5.265, -0.961, 22.704], [-8.382, 2.592, 22.704], [-8.019, -0.369, 22.704], [-11.135, 3.184, 22.704], [-10.772, 0.223, 22.704], [-10.409, -2.737, 22.704], [-13.526, 0.815, 22.704], [-13.162, -2.145, 22.704], [-12.799, -5.106, 22.704], [-15.916, -1.553, 22.704], [-15.552, -4.514, 22.704]]}, "run_times": ["search of a film's placings with PET-MAD (116 atoms): 64 s on 16 vCPUs (Intel Xeon).", "r²SCAN+rVV10 relaxation of a slab, 5 runs (44 to 116 atoms): 45 to 1,039 s each on 16 vCPUs (AMD EPYC, Intel Xeon).", "r²SCAN+rVV10 levels of a slab (116 atoms): 87 s on 16 vCPUs (AMD EPYC)."]}